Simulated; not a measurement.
{"material": "amorphous SiO₂/largely crystalline HfO₂ with an oxide layer of 75% Ce and 25% Ga", "family": "dipole layers between amorphous silica and largely crystalline hafnia", "design": {"dopant": "Ce", "codopant": "Ga", "share": 25}, "added_cations_1e14_per_cm2": {"Ce": 5.44, "Ga": 1.81}, "method": "Learned potentials made this structure. NEP89 quenched the two films, and PET-MAD relaxed them, and then, with every mass set to 25 u, melted the middle of the stack at 5000 K, held it at 3200 K for 4.5 ps, cooled it to 1400 K in 9 ps and then to 100 K, and relaxed it. r²SCAN at 500 eV (PAW, Γ point, dipole correction) then relaxed it for up to 12 steps, towards 0.12 eV/Å. Atoms tagged 0 stayed where the potentials put them, and those tagged 2 moved as one body. The undoped stacks' and crystalline oxides' values were calculated beforehand in the DFT code, with the same PAW files. A threshold shift is the vacuum step of a blank, which is the same stack with a layer of HfO₂, less this stack's.", "check_against_measurements": "This method missed its check: for six elements, differences between mean shifts were 0.32 V off, where 0.25 was allowed and predicting no change gives 0.44. That supports a large change's direction, and not its size. The other quantities are unchecked. No measured shift was compared for Ce. No measured shift was compared for Ga.", "limits": "There is no silicon channel, gate metal or fixed charge, and the layer was put at the interface by hand. The potentials have no explicit long-range electrostatics. PET-MAD's energies favour large dipoles more than r²SCAN's do, so it probably exaggerates differences between layers. The slab's free faces can set its gap. The melt's height is fixed by an assumed volume for each oxide, which the added thickness mostly repeats.", "note": "This is one small glass. Its step scatters from glass to glass by 0.6 to 1.2 V, depending on the layer, so only the mean of many is a prediction. A state's shares are as the DFT code divides it among the atoms, and another division would give other shares.", "zero_of_the_shifts": "The blank only adds HfO₂ to HfO₂, which should shift nothing, yet its vacuum step lies 0.26 ± 0.05 V from that of the stack with no layer, for an unknown cause. So the zero of these shifts is unsure by about that much, and those from the blank were mostly more negative than the measured ones.", "threshold_shift_of_all_cells_V": {"mean": -0.463, "standard_error": 0.065, "cells": 123, "mean_from_the_stack_with_no_layer": -0.201}, "r2SCAN": {"vacuum_step_hafnia_less_silica_eV": -0.896, "slab_gap_eV": 1.112, "highest_filled_state_shares": {"Si": 0.04, "O": 0.92, "Hf": 0.0, "Ce": 0.03, "Ga": 0.0}, "lowest_empty_state_shares": {"Si": 0.0, "O": 0.05, "Hf": 0.0, "Ce": 0.94, "Ga": 0.0}, "threshold_shift_V": -0.351, "largest_force_left_eV_per_angstrom": 0.173, "dopants": {"Ce": {"effective_coordination_number": 4.51, "oxygen_bond_angstrom": 2.189, "share_of_its_oxygens_on_Si": 0.48, "share_of_its_oxygens_on_Hf": 0.48}, "Ga": {"effective_coordination_number": 3.95, "oxygen_bond_angstrom": 1.831, "share_of_its_oxygens_on_Si": 0.62, "share_of_its_oxygens_on_Hf": 0.25}}, "Si_O_Si_bridges": 39, "oxygens_on_one_Si": 17, "O_O_bonds": 0}, "structure_from_the_learned_potentials": {"cell_angstrom": [10.5, 10.5, 29.0], "elements": "Si O O O O O O Si O Si O O Si O Si Si O O O O O O O Si O Si Si Si O Si O O Si O Si O O O Si Si O O O O O O Si Si O O O O O O Si Si O O O O O Si Si O O O O Si O Si O Si Hf O O Hf O O Hf Hf Hf O O Hf O O Hf O O O O O O Hf Hf O O Hf O O O O O O O O Hf O O Hf O O Hf Hf O O Hf O O O O O O Hf O Hf O O O Hf O O O Hf Hf Hf Hf O O O O O Hf Hf O O O O Ce Ce O Ce O Ce Ga O Ce O O Ce O O O Ga O O O", "tags": "11101010101011101001100101010110001111101001011000011100110100110100000121111222111222112121221211121112111222122122121122212111121221212121222211111111111111111111111", "positions_angstrom": [[7.578, 2.65, 10.522], [1.774, 7.459, 11.399], [8.898, 6.536, 15.657], [4.388, 4.452, 5.978], [3.373, 6.56, 13.758], [7.135, 4.186, 5.911], [8.955, 1.939, 10.132], [8.097, 5.47, 6.287], [7.154, 2.604, 12.081], [2.338, 1.19, 5.723], [6.461, 1.764, 9.676], [5.652, 2.505, 7.356], [5.48, 8.201, 9.445], [7.208, 6.838, 9.744], [9.846, 4.999, 12.124], [0.326, 8.301, 8.348], [6.077, 9.56, 9.857], [5.387, 7.601, 7.956], [7.51, 8.94, 6.889], [5.124, 1.822, 14.025], [2.761, 7.412, 16.444], [2.685, 3.723, 7.691], [7.8, 0.941, 7.48], [10.486, 2.363, 10.442], [9.202, 10.196, 5.334], [7.262, 3.645, 13.392], [0.176, 9.542, 5.665], [3.272, 6.336, 15.361], [9.549, 5.746, 5.586], [1.849, 0.395, 11.998], [9.375, 6.182, 11.117], [5.148, 8.707, 5.694], [6.307, 1.23, 8.127], [0.181, 9.492, 7.28], [2.602, 8.389, 10.431], [2.877, 1.411, 12.65], [9.573, 8.184, 9.424], [4.098, 7.777, 10.16], [7.308, 5.311, 8.987], [5.132, 10.328, 5.95], [0.957, 2.371, 15.185], [1.743, 5.409, 5.75], [5.978, 4.854, 8.192], [10.382, 3.707, 11.312], [0.517, 6.892, 7.558], [3.353, 1.801, 9.516], [4.56, 4.532, 16.981], [0.481, 6.482, 5.984], [0.49, 7.967, 5.198], [2.345, 2.781, 5.265], [3.814, 0.568, 5.405], [2.784, 9.926, 11.025], [1.74, 8.571, 9.087], [7.589, 4.212, 10.12], [2.765, 4.144, 6.12], [6.256, 7.944, 6.626], [4.462, 3.239, 11.695], [1.888, 9.925, 15.654], [8.501, 5.274, 7.862], [4.7, 5.706, 15.824], [6.557, 0.323, 5.288], [7.849, 10.387, 6.218], [0.959, 9.341, 14.495], [8.117, 8.416, 11.794], [1.267, 0.123, 5.093], [0.813, 2.622, 9.116], [5.297, 0.058, 7.576], [2.272, 2.344, 8.436], [1.971, 1.234, 7.306], [5.749, 4.013, 6.802], [7.004, 6.656, 6.007], [8.616, 7.518, 10.588], [9.869, 2.171, 23.472], [4.747, 0.348, 20.043], [8.662, 5.21, 18.887], [10.418, 5.678, 19.73], [7.016, 7.547, 20.267], [3.471, 3.919, 23.898], [2.028, 7.418, 22.376], [4.619, 5.668, 23.464], [0.546, 2.018, 19.777], [4.661, 6.367, 19.329], [7.062, 6.736, 17.478], [9.867, 5.67, 23.48], [5.869, 5.669, 21.88], [5.911, 0.418, 23.846], [3.267, 0.274, 18.664], [7.131, 9.187, 14.912], [8.719, 7.421, 23.907], [1.768, 9.224, 18.262], [8.722, 0.427, 23.906], [9.208, 1.034, 16.688], [8.72, 3.918, 23.902], [4.617, 9.165, 23.47], [7.946, 8.244, 16.493], [0.618, 9.163, 21.895], [6.689, 3.883, 20.288], [6.476, 5.754, 19.487], [3.226, 4.955, 17.81], [0.662, 3.921, 23.845], [4.28, 8.846, 18.706], [1.139, 3.907, 19.916], [3.78, 2.337, 18.923], [3.146, 9.167, 22.082], [1.99, 7.429, 20.258], [9.96, 8.38, 17.049], [0.381, 6.548, 16.218], [8.398, 2.171, 22.083], [0.662, 0.42, 23.845], [7.284, 7.42, 22.373], [1.807, 0.38, 20.305], [3.47, 7.418, 23.897], [9.869, 9.169, 23.482], [3.055, 7.167, 18.513], [8.397, 9.172, 22.096], [3.143, 5.668, 22.081], [8.252, 0.92, 18.488], [0.625, 2.169, 21.889], [1.4, 1.447, 17.922], [7.207, 0.454, 20.229], [0.617, 5.673, 21.893], [3.149, 2.167, 22.088], [5.911, 3.925, 23.845], [5.559, 2.226, 19.707], [3.471, 0.416, 23.901], [6.02, 9.23, 19.674], [0.875, 7.712, 14.443], [7.227, 9.537, 17.962], [5.94, 4.404, 17.797], [7.285, 0.421, 22.378], [4.099, 3.212, 16.105], [8.396, 5.671, 22.092], [5.91, 7.415, 23.841], [0.38, 10.256, 16.984], [7.282, 3.921, 22.373], [0.54, 8.921, 19.876], [4.617, 2.168, 23.477], [9.765, 7.486, 20.094], [5.871, 2.175, 21.894], [6.53, 1.83, 17.932], [0.661, 7.42, 23.854], [5.872, 9.164, 21.888], [2.033, 3.918, 22.372], [2.034, 0.417, 22.374], [7.656, 2.92, 14.838], [0.56, 5.39, 13.078], [1.987, 5.269, 15.44], [4.219, 0.377, 16.863], [4.724, 1.03, 11.27], [5.721, 1.098, 15.829], [5.942, 4.497, 13.601], [9.587, 1.612, 14.417], [10.037, 9.93, 15.0], [1.758, 3.428, 16.834], [7.377, 9.575, 13.06], [9.983, 10.426, 19.043], [3.972, 3.55, 13.551], [8.621, 4.497, 13.071], [5.777, 10.27, 12.449], [8.09, 4.823, 16.78], [1.191, 9.834, 13.0], [0.974, 6.323, 18.145], [8.519, 0.546, 13.169], [1.708, 6.761, 13.021], [10.236, 4.576, 16.634], [0.599, 1.151, 11.322], [9.245, 2.459, 19.244]]}, "structure_after_r2SCAN": {"cell_angstrom": [10.5, 10.5, 29.0], "elements": "Si O O O O O O Si O Si O O Si O Si Si O O O O O O O Si O Si Si Si O Si O O Si O Si O O O Si Si O O O O O O Si Si O O O O O O Si Si O O O O O Si Si O O O O Si O Si O Si Hf O O Hf O O Hf Hf Hf O O Hf O O Hf O O O O O O Hf Hf O O Hf O O O O O O O O Hf O O Hf O O Hf Hf O O Hf O O O O O O Hf O Hf O O O Hf O O O Hf Hf Hf Hf O O O O O Hf Hf O O O O Ce Ce O Ce O Ce Ga O Ce O O Ce O O O Ga O O O", "tags": "11101010101011101001100101010110001111101001011000011100110100110100000121111222111222112121221211121112111222122122121122212111121221212121222211111111111111111111111", "positions_angstrom": [[7.622, 2.561, 10.48], [1.81, 7.357, 11.326], [8.875, 6.011, 15.667], [4.388, 4.452, 5.978], [3.424, 6.262, 13.641], [7.135, 4.186, 5.911], [8.93, 1.784, 9.953], [8.097, 5.47, 6.287], [7.498, 2.52, 12.097], [2.338, 1.19, 5.723], [6.446, 1.682, 9.704], [5.652, 2.505, 7.356], [5.562, 8.09, 9.477], [7.168, 6.806, 9.732], [9.842, 4.945, 11.966], [0.326, 8.301, 8.348], [6.105, 9.482, 9.897], [5.387, 7.601, 7.956], [7.51, 8.94, 6.889], [5.211, 1.564, 13.846], [2.7, 7.027, 16.303], [2.685, 3.723, 7.691], [7.8, 0.941, 7.48], [10.432, 2.246, 10.347], [9.202, 10.196, 5.334], [7.425, 3.678, 13.316], [0.176, 9.542, 5.665], [3.24, 5.963, 15.226], [9.549, 5.746, 5.586], [1.825, 0.304, 11.921], [9.46, 6.11, 10.89], [5.148, 8.707, 5.694], [6.307, 1.23, 8.127], [0.181, 9.492, 7.28], [2.64, 8.296, 10.375], [2.854, 1.318, 12.578], [9.555, 8.22, 9.402], [4.146, 7.694, 10.154], [7.312, 5.261, 8.982], [5.132, 10.328, 5.95], [0.738, 1.832, 15.081], [1.743, 5.409, 5.75], [5.978, 4.854, 8.192], [10.148, 3.52, 11.275], [0.517, 6.892, 7.558], [3.308, 1.743, 9.511], [4.488, 4.093, 16.827], [0.481, 6.482, 5.984], [0.49, 7.967, 5.198], [2.345, 2.781, 5.265], [3.814, 0.568, 5.405], [2.783, 9.834, 10.974], [1.764, 8.53, 9.048], [7.568, 4.128, 10.083], [2.765, 4.144, 6.12], [6.256, 7.944, 6.626], [4.734, 2.914, 11.579], [1.776, 9.584, 15.528], [8.501, 5.274, 7.862], [4.641, 5.291, 15.699], [6.557, 0.323, 5.288], [7.849, 10.387, 6.218], [0.886, 9.052, 14.32], [8.116, 8.262, 11.799], [1.267, 0.123, 5.093], [0.802, 2.651, 9.088], [5.297, 0.058, 7.576], [2.272, 2.344, 8.436], [1.971, 1.234, 7.306], [5.749, 4.013, 6.802], [7.004, 6.656, 6.007], [8.639, 7.463, 10.535], [9.7, 1.761, 23.339], [4.596, -0.057, 19.911], [8.666, 4.77, 18.868], [10.414, 5.349, 19.641], [6.846, 7.127, 20.135], [3.302, 3.51, 23.765], [1.86, 7.008, 22.244], [4.45, 5.258, 23.332], [0.389, 1.649, 19.632], [4.505, 5.916, 19.177], [7.006, 6.197, 17.454], [9.698, 5.26, 23.347], [5.7, 5.259, 21.747], [5.742, 0.008, 23.713], [3.13, -0.122, 18.53], [6.941, 8.422, 14.875], [8.55, 7.011, 23.774], [1.643, 8.852, 18.108], [8.554, 0.017, 23.774], [8.983, 0.598, 16.497], [8.551, 3.509, 23.769], [4.449, 8.756, 23.337], [7.856, 7.7, 16.464], [0.45, 8.753, 21.762], [6.557, 3.453, 20.137], [6.322, 5.328, 19.366], [3.117, 4.494, 17.609], [0.493, 3.512, 23.712], [4.154, 8.443, 18.573], [1.038, 3.501, 19.827], [3.675, 1.921, 18.719], [2.978, 8.757, 21.95], [1.833, 7.003, 20.117], [9.883, 8.004, 16.853], [0.362, 6.166, 16.077], [8.229, 1.761, 21.95], [0.494, 0.01, 23.712], [7.115, 7.01, 22.24], [1.656, -0.015, 20.158], [3.302, 7.008, 23.764], [9.701, 8.76, 23.349], [2.939, 6.784, 18.371], [8.228, 8.762, 21.963], [2.974, 5.259, 21.948], [8.099, 0.466, 18.326], [0.456, 1.759, 21.756], [1.256, 1.068, 17.79], [7.052, 0.067, 20.078], [0.448, 5.263, 21.76], [2.981, 1.757, 21.955], [5.743, 3.515, 23.712], [5.439, 1.801, 19.551], [3.302, 0.006, 23.768], [5.881, 8.822, 19.563], [0.84, 7.424, 14.266], [7.121, 9.057, 17.865], [5.846, 3.933, 17.662], [7.116, 0.011, 22.246], [4.059, 2.8, 15.889], [8.227, 5.261, 21.959], [5.742, 7.005, 23.708], [0.245, 9.899, 16.815], [7.113, 3.512, 22.24], [0.419, 8.557, 19.732], [4.449, 1.758, 23.344], [9.642, 7.121, 19.928], [5.703, 1.765, 21.762], [6.378, 1.351, 17.727], [0.492, 7.011, 23.722], [5.703, 8.754, 21.755], [1.864, 3.508, 22.239], [1.865, 0.007, 22.241], [7.905, 2.973, 14.726], [0.669, 5.172, 12.8], [1.943, 4.909, 15.217], [4.057, -0.017, 16.69], [4.784, 0.702, 11.296], [5.551, 0.626, 15.616], [6.002, 4.337, 13.501], [9.35, 1.189, 14.265], [9.922, 9.565, 14.785], [1.729, 2.953, 16.594], [7.063, 9.04, 13.128], [9.839, 10.022, 18.872], [4.094, 3.367, 13.364], [8.554, 4.766, 12.925], [5.431, 9.658, 12.527], [8.157, 4.273, 16.841], [1.135, 9.721, 12.889], [0.907, 6.0, 17.997], [7.762, 0.209, 13.593], [1.787, 6.548, 12.891], [10.33, 4.141, 16.593], [0.555, 1.034, 11.231], [9.111, 2.061, 18.98]]}, "run_times": ["melt and quench of 2 cells with the learned potential PET-MAD, 64 runs (167 atoms): 2,063 to 5,001 s each on 4 vCPUs (AMD EPYC, Intel Xeon).", "r²SCAN relaxation, 128 runs (167 atoms): 434 to 13,799 s each on 16 vCPUs (AMD EPYC, Intel Xeon).", "HSE06 single point, 4 runs (167 atoms): 563 to 1,136 s each on 16 vCPUs (AMD EPYC, Intel Xeon)."]}